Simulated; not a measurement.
{"formula": "Na2Ge(OH)6", "space_group": "R-3", "property": "one free layer's structure and bands, and the energy to peel it off the crystal", "method": {"name": "r²SCAN+rVV10, with HSE06 for the gap that is marked so", "program": "dft", "known_error": "In our tests its exfoliation energies lay within the wide scatter of measurements for three crystals and 35% under the one measurement for a fourth, the gaps of 11 monolayers were on average a fifth narrower than tunnelling spectra give on a substrate (which itself narrows them), and the ionisation energies of three dichalcogenides were within 0.15 eV of the usual values on a substrate, so that with the narrow gaps their affinities came out 0.4 to 0.6 eV too large, while wide-gap BN's ionisation energy was 1.5 eV too small. Those tests were all without HSE06."}, "notes": ["The layers touch through hydrogen atoms and may be held by hydrogen bonds, which hold none of the crystals in our tests.", "Here k is in the reciprocal vectors of the layer's cell.", "The layer's values leave out spin–orbit coupling.", "The shortest contact between the crystal's layers is H–H.", "The layer was relaxed with about 14 Å of vacuum between its images, keeping its symmetry, and wasn't tested for distortions or unstable vibrations. Its cell is converged to about 0.3% by its stress, with any steps made between relaxations in fixed cells.", "The space group and the ground state are the bulk crystal's, as are the sizes of the errors in the later notes, though their warnings about the method hold for the layer too.", "The remaining notes are on the crystal's structure and ground state.", "The gap in r²SCAN+rVV10 is typically 20 to 30% too narrow, by our tests."], "caution": "Some of these results are doubtful; see the notes after them.", "values": {"exfoliation_energy_meV_per_Å2": 27.3, "exfoliation_energy_meV_per_atom": 51, "exfoliation_energy_from_a_better_stacking_meV_per_Å2": 29.6, "layer_band_gap_eV": 4.98, "layer_gap_is_direct": null, "layer_least_direct_gap_eV": 4.99, "layer_least_direct_gap_at": "Γ", "layer_band_gap_hse06_eV": 5.87, "layer_ionisation_energy_eV": 6.21, "layer_electron_affinity_eV": 1.23, "layer_magnetic_order": "none", "layer_thickness_between_outermost_nuclei_Å": 3.53, "layer_strain_when_freed_percent": -0.6, "layer_spacing_in_the_crystal_Å": 4.42, "shortest_contact_between_layers_Å": 1.97}, "structure": {"free_layer": {"layer_group_in_its_standard_setting": "p-3", "cell": {"a": 5.667, "b": 5.667, "gamma": 120.0}, "columns": ["element", "x", "y", "height_Å"], "atoms": [["Na", 0.6667, 0.3333, -0.375], ["Na", 0.3333, 0.6667, 0.375], ["Ge", 0.0, 0.0, 0.0], ["O", 0.0329, 0.2918, -1.069], ["O", 0.2589, 0.9671, -1.069], ["O", 0.7081, 0.7411, -1.069], ["O", 0.2918, 0.2589, 1.069], ["O", 0.7411, 0.0329, 1.069], ["O", 0.9671, 0.7081, 1.069], ["H", 0.1566, 0.8389, -1.763], ["H", 0.1611, 0.3177, -1.763], ["H", 0.6823, 0.8434, -1.763], ["H", 0.3177, 0.1566, 1.763], ["H", 0.8389, 0.6823, 1.763], ["H", 0.8434, 0.1611, 1.763]], "relaxed_in": "r²SCAN+rVV10"}, "bulk_crystal": {"cell": {"a": 5.701, "c": 13.258}, "sites": [["Na", "6c", 0, 0, 0.3053], ["Ge", "3a", 0, 0, 0], ["O", "18f", 0.0353, 0.4221, 0.7474], ["H", "18f", 0.022, 0.5333, 0.8001]], "relaxed_in": "r²SCAN+rVV10", "starting_structure": "a calculated one, made by putting other elements into a structure from the Materials Project or the Crystallography Open Database and relaxing it with the learned potential PET-OMat"}}, "ground_state": {"method": "r²SCAN+rVV10", "program": "dft", "energy_above_hull_meV_per_atom": 0, "magnetic_order": "none"}, "notes_on_the_results": {"notes": ["By an estimate from runs of rigid layers, whose atoms were then relaxed, the crystal would gain 2.2 meV/Å² by sliding its layers to another stacking.", "The layer's gap comes out indirect, with its valence top at a point near k = (0.11, 0.06) and its conduction bottom at Γ, but by under 0.1 eV, too little for the method to settle.", "In HSE06, by the DFT code, at the same positions and without spin–orbit coupling, the layer's gap is 5.87 eV, direct or nearly so. The crystal's gap in HSE06 is 6.27 eV.", "The lowest empty level lies so near the vacuum's that it may be a diffuse state, which spreads out from the layer's faces. Its depth, and so the gap and the affinity, can depend much on the functional."]}, "run_times": {"this_property": ["r²SCAN+rVV10 single point, 12 runs (15 atoms): from 5 s to 15 s (both of those: 96 k-points) on 4 vCPUs (Intel Xeon), summing to 2.0 min.", "r²SCAN+rVV10 single point (15 atoms, 96 k-points): 8 s on 16 vCPUs (Intel Xeon).", "r²SCAN+rVV10 relaxation in a fixed cell, 6 runs (15 atoms): from 7 s (16 k-points, cell with vacuum, 4 steps) to 17 s (96 k-points, 8 steps) on 16 vCPUs (Intel Xeon), summing to 64 s.", "r²SCAN+rVV10 single point with band energies, 2 runs (15 atoms, 16 k-points, cell with vacuum): 8 s (bands at 25 k-points) and 16 s (bands at 40 k-points) on 16 vCPUs (Intel Xeon).", "HSE06 single point with band energies, 2 runs (15 atoms): 15 s (50 k-points, bands at 1 k-point) and 18 s (12 k-points, bands at 2 k-points, cell with vacuum) on 16 vCPUs (Intel Xeon).", "Together these used 42 vCPU-minutes."]}}